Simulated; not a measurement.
{"fragment": "BH2OCH(CH2N(CH3)2)(CH3)", "formula": "BC5H14NO", "face": "Cu(111)", "about": "Part of a network of reactions for the thermal atomic layer deposition of Cu on itself. The slab was cut from the crystal at rev-vdW-DF2's lattice (a = 3.608 Å), and is 6.2 Å thick, with its lowest 50% of atoms held. In rev-vdW-DF2's tests of this slab with Cl, CO and an adatom, a finer k-mesh than the energies' moved an energy of adsorption by up to 0.02 eV (1.4%), a wider cell (where the site was the same) by 0.03 eV (2.2%), and more held layers by 0.04 eV (3.0%), where the percentages are of those energies' mean size.", "method": "Plane-wave PAW DFT. rev-vdW-DF2 made the structures and vibrations, from starts that learned potentials proposed, and r²SCAN+rVV10, optB88-vdW and RPBE are single points on those structures. optB88-vdW is close kin to rev-vdW-DF2, so their agreement shows little, and RPBE has no dispersion, so it binds large fragments too weakly. A star marks what is adsorbed. Each fragment is alone in its cell on a clean face, where a film that grows is crowded and rough. Energies are electronic, with no zero-point energy unless they say so. The slab is Cu64, with its lowest 32 atoms held, in a cell of 0.90 nm² by 25 Å, with a dipole correction. Its k-mesh is 2×2 shifted for structures and 4×4 shifted for energies, which are extrapolated from a Gaussian smearing of 0.2 eV. Each energy had a search for lower electronic states. rev-vdW-DF2's also tested for a magnet, and the other methods have spin only where it found one. Free molecules and solids were relaxed in rev-vdW-DF2 too, in cells and meshes of their own, and each method has one cutoff for them and the slab. Atoms count as bonded within 1.22 times the sum of their covalent radii plus 0.1 Å, and hollows of different stacking aren't told apart. Wavenumbers are with the slab held still, so by the reduced mass the stretch of a bond to one of its atoms is too low, by up to about half where that atom is much the lighter.", "search": "The learned potential PET-MAD relaxed 112 starts, which were made by docking it at random sites. It then tried 96 changes to the lowest. Another learned potential relaxed 144 more starts. DFT relaxed 5 of the proposed structures.", "known_errors": ["Against 9 binding energies of H, O and small molecules on Ru, Rh and Ir, derived from measurements, the mean absolute error was 0.33 eV (29% of the mean size) in rev-vdW-DF2, 0.49 (43%) in r²SCAN+rVV10, 0.33 (29%) in optB88-vdW and 0.29 (25%) in RPBE. In rev-vdW-DF2, all of them were too strong. RPBE's error is mostly that of NH₃ and two alkanes, which it binds too weakly or not at all. In rev-vdW-DF2, 7 differences between them of over 0.2 eV (0.61 on average) were 25% off, and 100% had the right sign. So rev-vdW-DF2 missed our pass mark (0.2 eV and 25%, with differences under 50% off and 85% right in sign). Trends between faces are barely tested. No measured case had a halogen, a precursor or a large ligand, or was on Mo or a compound.", "A random 75 early fragments were searched again, about three times as hard and from another seed. In rev-vdW-DF2 that found a state over 0.1 eV lower (3% of a mean formation energy) in 6 of them, by at most 0.8 eV. The larger ones among them had had about 50 to 65 starts on PET-MAD, where later ones have 112."], "first_starts_that_became_something_else_on_PET-MAD": {"cyclo[BH2N(CH3)2CH2CH(CH3)O]*": 4}, "in_rev-vdW-DF2": {"bonded": "B to 3 Cu; H to 1 Cu (×2)", "bonds_to_the_slab_Å": {"B1–Cu(s)": [2.2, 2.28, 2.4], "H2–Cu(s)": [1.84], "H3–Cu(s)": [1.74]}, "own_bonds_Å": {"B1–H2": 1.25, "B1–H3": 1.28, "B1–O4": 1.4, "O4–C5": 1.43, "C5–C7": 1.52, "C5–C11": 1.52, "C11–N14": 1.48, "N14–C15": 1.48, "N14–C19": 1.48}, "bader_charge_e": -0.22, "bader_charges_e": {"B1": 1.56, "O4": -1.28, "C5": 0.48, "C7": 0.02, "C11": 0.31, "N14": -0.92, "C15": 0.29, "C19": 0.28}, "work_function_eV": {"clean": 5.02, "with_it": 3.76}, "d_band_centre_of_the_bonded_atoms_when_clean_eV": -2.44, "largest_move_of_a_slab_atom_Å": 0.24, "wavenumbers_cm-1": "61 64 71 101 113 144 172 188 213 228 270 278 305 327 345 385 443 452 496 545 623 789 836 881 913 923 990 997 1020 1076 1077 1081 1101 1131 1153 1163 1215 1219 1251 1281 1320 1350 1365 1380 1403 1414 1423 1428 1436 1437 1441 1450 1940 2117 2671 2852 2863 2869 2944 2963 2969 2972 3004 3013 3025 3056", "poses_and_their_eV_above_it_on_the_structures_mesh": [["B to 3 Cu; H to 1 Cu (×2)", 0.0], ["B to 3 Cu; H to 1 Cu (×2)", 0.02], ["B to 3 Cu; H to 1 Cu; O to 1 Cu", 0.12]], "structure_Å": "B1 0.00 0.00 1.78; H2 -0.12 -1.24 1.91; H3 1.22 0.38 1.73; O4 -0.80 0.74 2.66; C5 -0.47 2.11 2.90; H6 -0.14 2.56 1.93; C7 0.67 2.22 3.90; H8 0.39 1.78 4.86; H9 1.56 1.70 3.52; H10 0.94 3.28 4.06; C11 -1.67 2.91 3.38; H12 -1.90 2.64 4.43; H13 -1.35 3.96 3.37; N14 -2.93 2.83 2.59; C15 -3.76 3.99 2.97; H16 -4.73 3.92 2.46; H17 -3.26 4.92 2.66; H18 -3.93 4.01 4.07; C19 -3.67 1.60 2.97; H20 -3.09 0.71 2.71; H21 -4.63 1.59 2.43; H22 -3.87 1.60 4.06; Cu(s) -1.44 0.69 -0.01; Cu(s) -0.21 -1.52 0.10; Cu(s) 1.13 0.72 0.03"}, "run_times": ["a search for a fragment's poses with the learned potential PET-MAD (86 atoms): 583 s on 16 vCPUs (AMD EPYC).", "relaxations with a learned potential, and not DFT (86 atoms): 37 s on one shared H100.", "rev-vdW-DF2 relaxation of a slab, 6 runs (64 to 86 atoms): 33 to 496 s each on 16 vCPUs (AMD EPYC, Intel Xeon).", "rev-vdW-DF2 single point on a slab, with a search for lower electronic states, 3 runs (64 to 86 atoms): 22 to 554 s each on 16 vCPUs (AMD EPYC).", "r²SCAN+rVV10 single point on a slab, with a search for lower electronic states, 2 runs (64 to 86 atoms): 210 to 362 s each on 16 vCPUs (AMD EPYC, Intel Xeon).", "optB88-vdW single point on a slab, with a search for lower electronic states, 2 runs (64 to 86 atoms): 73 to 103 s each on 16 vCPUs (AMD EPYC, Intel Xeon).", "RPBE single point on a slab, with a search for lower electronic states, 2 runs (64 to 86 atoms): 50 to 99 s each on 16 vCPUs (AMD EPYC).", "rev-vdW-DF2 force constants of an adsorbate by finite differences in the DFT code, 4 runs (86 atoms): 396 to 1,556 s each on 16 vCPUs (AMD EPYC, Intel Xeon)."]}